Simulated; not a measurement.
{"formula": "Ba2Al6O11", "space_group": "Pnnm", "property": "large polarons", "method": {"name": "r²SCAN, by Fröhlich's model and Feynman's solution of it, from the band masses, the Born charges and the vibrations at Γ", "program": "dft", "known_error": "In our tests on six simple semiconductors and halides, the electrons' coupling lay within 20% of the value that follows from measurements in five (listed by Devreese, arXiv:cond-mat/0004497) and was half of it in CuCl (whose measured phonon we took from memory), and holes, edges of d or f bands and compounds of Pb, Bi or Po weren't tested."}, "notes": ["Masses are in electron masses, at the polar phonons' energy from each band edge, and α is the Fröhlich coupling. The model leaves out short-range forces, which can trap a carrier whatever its α.", "Here k is in the reciprocal vectors of the cell that is given.", "The remaining notes are on the crystal's structure and ground state.", "The gap in r²SCAN is typically 20 to 30% too narrow, by our tests."], "caution": "Some of these results are doubtful; see the notes after them.", "values": {"electron_frohlich_coupling": 2.49, "electron_polaron_binding_meV": 150, "electron_polaron_mass_m_e": 0.7, "hole_frohlich_coupling": 18.9, "hole_polaron_binding_meV": null, "hole_polaron_mass_m_e": null, "mean_longitudinal_polar_phonon_meV": 58}, "structure": {"cell": {"a": 4.923, "b": 22.766, "c": 8.483}, "sites": [["Ba", "4g", 0.0305, 0.1558, 0], ["Ba", "4g", 0.3936, 0.6386, 0], ["Al", "2a", 0, 0, 0], ["Al", "2c", 0, 0.5, 0], ["Al", "4e", 0, 0, 0.3327], ["Al", "8h", 0.011, 0.4274, 0.3194], ["Al", "8h", 0.1129, 0.2869, 0.2039], ["O", "4g", 0.0649, 0.2953, 0], ["O", "4g", 0.3274, 0.4579, 0], ["O", "4g", 0.3338, 0.0565, 0], ["O", "8h", 0.011, 0.3501, 0.3058], ["O", "8h", 0.0365, 0.7792, 0.2644], ["O", "8h", 0.1519, 0.9538, 0.1626], ["O", "8h", 0.1763, 0.5461, 0.1601]], "relaxed_in": "r²SCAN", "starting_structure": "a guess, made by putting other elements into another crystal's structure, and relaxing or resizing it with learned potentials"}, "ground_state": {"method": "r²SCAN", "program": "dft", "energy_above_hull_meV_per_atom": 0, "magnetic_order": "none"}, "notes_on_the_results": {"notes": ["ε∞ is 3.01 and ε₀ is 10.1, and 1/ε∞ − 1/ε₀, as a mean over directions, is 0.233. The longitudinal polar modes that screen most lie between 20 and 115 meV. One mean stands for them only roughly.", "Electrons, at Γ: the conductivity mass is 0.43, and α uses ⟨√m⟩² = 0.43. Summed over the polar modes, α is 2.49, and with a mean phonon of 58 meV the length √(ħ/2mω) is 12.4 Å. The polaron is bound by 150 meV, and its mass is 0.70.", "Holes, at the zone-boundary point k = (0, 0, 0.5): the conductivity mass is 16, and α uses ⟨√m⟩² = 25, over 2 bands. Summed over the polar modes, α is 18.93, and with a mean phonon of 58 meV the length √(ħ/2mω) is 1.6 Å. The polaron is bound by 2370 meV, and its mass is 130000. With the band's anisotropy, the coupling is taken to add to the polaron's mass as α = 25.62 would in a round band. The bands' mixing, which is left out, would make the polaron heavier. By direction and band, the masses run from about 9.1 to 510 or more, so one mass stands for them only roughly. The polaron's binding and mass count as no value, since so strongly coupled a carrier may well trap itself and hop, which a large polaron's model doesn't describe. At Γ the valence bands are within 0.02 eV of this edge, which a parabola with that conductivity mass wouldn't be, so the holes' values are rough."]}, "run_times": {"this_property": ["r²SCAN DFPT Γ-point phonons, permittivity and Born charges with their ground state (76 atoms, 15 k-points, further k-points of its own for the field's response): 10 min on 16 vCPUs (Intel Xeon).", "r²SCAN single point with band energies, 2 runs (76 atoms, 15 k-points, bands at 56 k-points): 62 to 99 s each on 16 vCPUs (Intel Xeon).", "Together these used 3.4 vCPU-hours."]}}